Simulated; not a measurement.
{"what": "One Ar atom of 50 eV hits Si(100)-(2×1), with one H on each dimer atom, after adding 5.1 HF per nm², along the normal, as an ion from a plasma would", "aimed_at": "point 1 of an evenly scattered sequence", "series": "Other records change one of the energy, the projectile, the angle, the aim and the surface.", "method": "Born–Oppenheimer dynamics on r²SCAN forces from plane-wave PAW DFT in VASP, at a cutoff of 400 eV, with the PAW files Si_GW, H_GW, F_GW_new and Ar_GW, the Γ point, Gaussian smearing of 0.08 eV and no dipole correction. Our script moved the atoms by velocity Verlet, with a varying time step. The slab was relaxed in r²SCAN, to forces of 0.04 eV/Å, and starts at rest, with no thermal or zero-point motion. The Ar arrives as a neutral atom with 50 eV far from the surface, and stands for an ion that has been neutralised on its way in. The atoms at the slab's back are on weak springs, with friction and a mass of at least 16 daltons, so that they take up the shock as a deep solid would. Atoms over 6.1 Å to the side of the first contact have a weaker friction, which takes up what would have spread sideways, unless the projectile has touched them or they're off their sites. Spin-polarised states are tried as atoms come loose. They're also tried every 70 steps while a bond is broken. From 109 fs on, up to 32 more trials come every four steps while a recoil of B, C, N, O, S, Se, Mo or W that has been torn from its bonds has no moment, or has come back with a high spin (when a lower one is tried), and up to 20 of them every ten steps while a bond is broken and there's no spin. A torn recoil counts as loose. If a trial's state is lower, and the atom or group that gains the moment is loose, that gets the difference back as motion, having been pulled back by too high a state. Otherwise the difference is lost. Whatever comes clear of the slab is taken out of the cell, and its energy is corrected for the rest of its way by calculating it and the slab apart. The run ends 60 fs after the last atom had 1 eV or was on its way out, or at a limit of time or steps. It goes on for up to 510 fs after the hardest collision while a halogen, or a projectile heavier than He, is driven in and most of the energy is potential, since it may then rebound. If a bond has changed, an atom other than H is over 2 Å from its place, or the slab has gained or lost an atom, it's then relaxed with its back held, which is a sudden quench.", "surface": "The slab was cut from the bulk crystal, with 7 atomic layers and an H-capped back. The lowest 2 layers and their H are held. This is the flat monohydride, whereas a wafer that was last cleaned in HF is rougher and richer in H. The modified layer is the lowest of 10,684 structures that a search on learned potentials tried, of which r²SCAN+rVV10 in our DFT code relaxed and ranked the best. It needn't be the form that a plasma leaves. For this impact it was repeated sideways, to 2 times the area. The cell is Si₁₁₂F₁₂H₆₀, over 236 Å², and 12.1 Å thick. Here only 64 atoms count as its back, and the rest are free. Before the impact, as judged by distance, 12 of the cell's 12 F atoms are already bonded to the host (as 4 SiF₃).", "known_errors": "This is one trajectory, and no yield or mean. The first collision changes smoothly with the aim and the energy, but what leaves and what damage stays can change wholly with a shift of a few tenths of an Å, as a real surface's vibrations would bring. The surface is undamaged, where one under a plasma is soon disordered. The electrons stay in their ground state, so an ion's neutralisation energy and any heating of the electrons are left out. Along the part of its path that lies no more than 1 Å outside the slab, Lindhard and Scharff's formula puts the projectile's loss to them at 3.0 eV (6% of its energy), which is only a rough guide for so slow an atom. The usual cells' sizes and frictions were tested with the learned potential NEP89 and a ZBL repulsion, on 780 impacts of Ar at 25 to 75 eV on 13 surfaces, against cells of about 800 to 1,500 atoms, which for the amorphous ones were wider but no deeper. The projectile's fate was the same in 97%, and the energy that it kept differed by a mean 0.4% of the impact's. Where either cell lost an atom off its top, both lost as many in about 70%. The counts of broken bonds differed by 28% of their mean. This sort of impact hasn't been checked against measurements.", "doubts": ["Some of these results are doubtful; see the notes after them."], "depths": "Depths count down from the host's top, which is the highest atom of its own elements in the slab at rest, outside any loose molecule, and are negative above that. Bonds are judged by distance.", "first_atoms_near_the_line_of_flight_in_r²SCAN": [{"atom": "F", "depth_Å": -0.36, "off_the_line_by_Å": 1.55, "bonded_to": "1 Si", "its_shortest_bond_Å": 1.59, "Bader_charge_e": -0.84}, {"atom": "Si", "depth_Å": 0.49, "off_the_line_by_Å": 1.44, "bonded_to": "1 Si and 3 F", "its_shortest_bond_Å": 1.59, "Bader_charge_e": 2.14}, {"atom": "H", "depth_Å": 1.33, "off_the_line_by_Å": 1.62, "bonded_to": "1 Si", "its_shortest_bond_Å": 1.49, "Bader_charge_e": -0.59}, {"atom": "Si", "depth_Å": 2.12, "off_the_line_by_Å": 0.52, "bonded_to": "3 Si and 1 H", "its_shortest_bond_Å": 1.49, "Bader_charge_e": 0.8}], "outcome_in_r²SCAN": "The Ar hasn't left by the end, when it's 4.9 Å beneath the host's top, with 0.1 eV of kinetic energy. Nothing leaves within 485 fs. The impact reaches the slab's back, so the slab wasn't relaxed.", "the_trajectory_in_r²SCAN": {"fs": 485, "steps": 400, "the_projectile's_greatest_depth_Å": 5.62, "its_closest_approaches_Å": {"F": 1.8, "H": 1.88, "Si": 1.52}, "falls_to_a_lower_electronic_state": ["0.06 eV at 99 fs", "0.07 eV at 121 fs", "0.05 eV at 291 fs"], "greatest_kinetic_energy_of_one_of_the_slab's_atoms_eV": {"Si": {"in_the_trajectory": 12.78, "from_a_head-on_collision_of_two_free_atoms": 48.48}, "H": {"in_the_trajectory": 2.47, "from_a_head-on_collision_of_two_free_atoms": 4.8}, "F": {"in_the_trajectory": 3.68, "from_a_head-on_collision_of_two_free_atoms": 43.68}}, "where_the_energy_is_at_the_end_eV": {"the_motion_of_all_that_left": 0.0, "the_motion_of_all_that_stayed": 9.86, "potential_energy": 23.13, "taken_up_by_friction": 16.99, "lost_in_changes_of_electronic_state": 0.21, "lost_by_the_total's_error": -0.19}, "some_steps": {"columns": ["fs", "the projectile's depth, Å", "its kinetic energy, eV", "its nearest atom, Å", "the slab's kinetic energy, eV", "the potential energy, eV"], "rows": [[0.8, -3.22, 50.02, "F 3.26", 0.0, -0.02], [5.0, -2.58, 49.89, "F 2.71", 0.0, 0.11], [9.2, -1.93, 48.86, "F 2.21", 0.01, 1.12], [13.4, -1.29, 45.33, "F 1.87", 0.35, 4.32], [17.8, -0.67, 41.19, "F 1.82", 2.24, 6.55], [22.3, -0.05, 37.66, "Si 1.78", 4.43, 7.89], [27.1, 0.53, 31.54, "Si 1.71", 6.49, 11.94], [31.0, 0.92, 22.94, "Si 1.52", 10.97, 16.11], [60.9, 2.56, 12.78, "F 1.98", 19.05, 18.17], [104.6, 4.95, 5.32, "Si 1.96", 14.2, 30.09], [250.4, 5.31, 0.61, "H 2.46", 13.26, 28.34], [452.8, 5.06, 0.11, "H 2.83", 8.97, 24.88]]}}, "the_hardest_collision": {"about": "The step with the greatest force on the projectile, before anything had left. Its potential energy counts from the slab at rest and the projectile far away, and is a single point in each method on r²SCAN's structures. ", "fs": 31.0, "depth_Å": 0.92, "nearest_atom": "Si", "distance_Å": 1.52, "r²SCAN_force_eV_per_Å": 40.0, "the_projectile's_kinetic_energy_eV": 22.94, "potential_energy_eV": {"r²SCAN": 16.11, "r²SCAN+rVV10": 15.92, "PBEsol": 15.29, "RPBE": 16.47}, "the_methods'_spread": "1.18 eV, which is 2% of the impact's energy"}, "starting_structure": {"about": "36 atoms at and beneath the first contact, relaxed in r²SCAN. All places are in Cartesian Å, with x and y from the aim, and z from the host's top. The line of flight crosses x = y = 0 at z = 3.01.", "cell": [[10.872, 10.872, 0.0], [-10.872, 10.872, 0.0], [0.0, 0.0, 26.1]], "r²SCAN_gap_on_these_k-points_eV": 1.63, "atoms": ["H 1.30 2.72 1.00", "H -4.53 -2.99 0.73", "H -3.05 -1.08 0.54", "F -0.21 -2.09 0.53", "H 3.30 3.99 0.52", "F 1.54 -0.23 0.36", "Si 1.97 3.58 0.00", "Si -4.05 -1.91 -0.18", "H 1.17 4.81 -0.25", "F -2.46 4.90 -0.46", "Si 0.69 -1.26 -0.49", "H -5.19 -1.06 -0.57", "F -0.84 2.99 -0.68", "F 1.73 -2.30 -1.10", "H -1.46 0.70 -1.33", "Si -1.95 3.80 -1.48", "H -1.99 -3.83 -1.50", "H 3.48 1.41 -1.59", "F -3.17 2.81 -1.70", "Si 2.47 2.45 -1.99", "Si -3.04 -2.92 -2.04", "Si -0.51 -0.13 -2.12", "H 0.77 -4.38 -2.14", "H -4.69 1.00 -2.14", "H 3.82 -1.35 -2.17", "Si 0.96 1.25 -3.35", "Si -1.82 -1.52 -3.46", "Si 0.45 -4.71 -3.56", "Si 4.15 -1.00 -3.58", "Si -1.27 4.48 -3.59", "Si 2.32 -0.09 -4.75", "Si -0.37 2.62 -4.75", "Si -3.19 -0.17 -4.78", "Si -0.45 -2.90 -4.78", "Si 0.97 -1.52 -6.07", "Si -1.80 1.25 -6.06"]}, "notes_on_the_results": {"doubts": ["The run reached its limit of steps at 485 fs, while an atom was still fast or loose or might rebound, so more might yet have happened."]}, "run_times": ["r²SCAN relaxation in VASP (184 atoms): 1,453 s on 32 vCPUs (Intel Xeon).", "single points of a free atom or molecule in VASP, in several spin states (r²SCAN) (1 atoms): 32 s on 16 vCPUs (AMD EPYC).", "a leg of a r²SCAN trajectory in VASP, 12 runs (185 atoms): 451 to 7,554 s each on 32 vCPUs (AMD EPYC, Intel Xeon).", "single points in VASP (r²SCAN, r²SCAN+rVV10, PBEsol, RPBE), 2 runs (184 to 185 atoms): 395 to 427 s each on 32 vCPUs (AMD EPYC, Intel Xeon).", "single points of a free atom or molecule in VASP, in several spin states (r²SCAN, r²SCAN+rVV10, PBEsol, RPBE) (1 atoms): 54 s on 16 vCPUs (AMD EPYC).", "r²SCAN single point in VASP, with Bader's charges by critic2 (184 atoms): 266 s on 32 vCPUs (AMD EPYC)."]}